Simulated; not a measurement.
{"formula": "K2Zr(BO3)2", "space_group": "R-3m", "property": "point defect", "of": {"defect": "Nd on K's site"}, "method": {"name": "HSE06 supercell at one k-point, with the atoms held where r²SCAN left them after a search in PBEsol, and corrected for its size, with the 4f electrons of Nd held in the core, as many as Nd³⁺ has", "program": "VASP 6.6.1, with our DFT code for the band gap and the permittivities, and pydefect 0.10.1 for the correction", "known_error": "This sort of defect wasn't checked systematically, but donors' levels deeper than 0.1 eV were 0.3 eV from measured ones on average, and anion vacancies' 0.5 eV; any level at which the 4f shell of Nd gains or loses an electron is missing, and so is any charge that needs one."}, "notes": ["Charges from +2 to 0 were calculated, in a supercell of 66 atoms whose images lie 10.0 Å apart. There, at one mean-value k-point, away from Γ, VASP relaxed eleven defect structures with PBEsol, and then, with r²SCAN, the best at each charge that the defect held. A relaxation stops, often at its first step in the second functional, once it is predicted to gain under 4 meV more in the first or 8 meV in the second, and that gain is counted. One that runs out of steps may have up to 50 meV left. The size correction (after Kumagai and Oba) uses a static permittivity of 7.7 to 9.7 by axis.", "Only the nearest neighbours are listed, so longer bonds may be left out.", "The remaining notes are on the crystal's structure and ground state.", "The gap in r²SCAN is typically 20 to 30% too narrow, by our tests."], "caution": "Some of these results are doubtful; see the notes after them.", "values": {"host_band_gap_eV": 5.3, "stable_charges": [2, 1, 0], "further_charges_may_be_stable": true, "transition_levels": [{"charges": "+2/+1", "above_valence_band_eV": 4.32, "below_conduction_band_eV": 0.97}, {"charges": "+1/0", "above_valence_band_eV": 4.59, "below_conduction_band_eV": 0.71}]}, "structure": {"cell": {"a": 5.297, "c": 17.456}, "sites": [["K", "6c", 0, 0, 0.21], ["Zr", "3a", 0, 0, 0], ["B", "6c", 0, 0, 0.404], ["O", "18h", 0.15, 0.85, 0.5955]], "relaxed_in": "r²SCAN", "starting_structure": "a measured one from the Crystallography Open Database"}, "ground_state": {"method": "r²SCAN", "program": "our DFT code", "energy_above_hull_meV_per_atom": 0, "magnetic_order": "none"}, "notes_on_the_results": {"notes": ["VASP then ran HSE06 on three of the defect's structures and on the perfect cell, with the atoms held. Those are the states that were stable in r²SCAN or might become so, and the hybrid hasn't tested any other charge. The valence-band top is the perfect cell's highest level, moved by r²SCAN's step from its k-point to the true top, and the gap of 5.3 eV is HSE06's by our DFT code.", "As the Fermi level rises through the gap, the defect's charge goes from +2 to +1, then 0. (+2/+1) lies 4.32 eV above the valence-band top and 0.97 eV below the conduction-band bottom. (+1/0) lies 4.59 eV above the valence-band top and 0.71 eV below the conduction-band bottom. No negative state was found to be stable in the gap.", "Counting from the valence-band top, the study from r²SCAN's energies, in the same gap, has (+2/+1) at 4.31 eV; (+1/0) at 4.61 eV.", "At a charge of +2, it has 9 O at 2.59 to 2.67 Å, 4 B at 3.10 to 3.40 Å and 3 K at 3.52 to 3.55 Å, where K had 9 O at 2.80 to 2.95 Å, 4 B at 3.19 to 3.39 Å and 3 K at 3.41 Å. At a charge of +1, with one unpaired electron and 87% of the atoms' spin on one Zr and one Nd, it has 9 O at 2.50 to 2.74 Å, 4 B at 3.15 to 3.54 Å and 3 K at 3.46 to 3.50 Å, where K had 9 O at 2.80 to 2.95 Å, 4 B at 3.19 to 3.39 Å and 3 K at 3.41 Å. At a charge of 0, it has 9 O at 2.51 to 3.12 Å and 4 B at 2.59 to 3.08 Å, where K had 9 O at 2.80 to 2.95 Å, 4 B at 3.19 to 3.39 Å and 3 K at 3.41 Å (of which 3 K are now 3.68 to 3.82 Å away and 2 O are now 3.29 to 3.34 Å away), and lies 0.5 Å off the site.", "The 4f electrons of Nd are held in the core, so any band edge, level or trapping that they would bring is left out. No run was made at a negative charge, since the search stops where PBEsol shows no level of the defect's own for more electrons, so such a state isn't ruled out.", "HSE06 often makes so wide a gap too narrow, by a few tenths of an eV or, in the widest, by over 2 eV, so levels may lie further from one edge or both than is given, and one just inside the true gap may be missed."]}, "run_times": {"this_property": ["Our DFT code, r²SCAN single point (11 atoms, 108 k-points): 6 s on 4 vCPUs (Intel Xeon).", "Our DFT code, HSE06 single point with band energies (11 atoms, 50 k-points, bands at 1 k-point): 9 s on 16 vCPUs (AMD EPYC).", "Our DFT code, r²SCAN single point with band energies (11 atoms, 196 k-points, bands at 4 k-points): 6 s on 4 vCPUs (Intel Xeon).", "Our DFT code, r²SCAN DFPT Γ-point phonons, permittivity and Born charges with their ground state (11 atoms, 108 k-points, further k-points of its own for the field's response): 14 s on 16 vCPUs (Intel Xeon).", "pydefect, finite-size charge corrections, 10 runs: 2 to 3 s each on 4 vCPUs (AMD EPYC), summing to 24 s.", "Its runs, timed or not, include those on the perfect crystal, and the semilocal search for the defect's structures."]}}